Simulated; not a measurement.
{"formula": "CaCu4Zn", "space_group": "F-43m", "property": "optical response and colour of a metal", "method": {"name": "r²SCAN", "program": "dft", "known_error": "In our tests on 21 metals, its reflectance near 633 nm missed the measured one by 4 percentage points in the median, but by 19 to 28 in copper, TiN and AuAl₂, and in an earlier test by 38 in VN."}, "notes": ["The spectrum is that of independent particles, without local fields or spin–orbit coupling. The free electrons' damping isn't calculated, but taken as 0.1 eV. The transitions between bands are smeared by 0.1 eV, and their lifetimes, which would smooth peaks and dips, are left out.", "A reflectance is a flat surface's at normal incidence, and the colour is that of its mirror reflection in daylight. They and ε are means over polarisations. The film is free-standing and has that mean ε, and the sunlight is AM1.5G. The sphere is far smaller than the wavelength, and a value for a range is a mean over photon energy. The dip is the lowest clear local minimum from 390 to 750 nm, and its place is only rough.", "r²SCAN puts the filled d bands of Cu too high, so any transitions from them begin too low, in a true metal by some tenths of an eV.", "The lowest plasmon is taken as the first energy at which ε₁ rises through zero with an ε₂ under 2, or under 5 if that zero is sharp. The strongest peak of energy loss can lie far higher. Over 8 eV ε₁ often grazes zero, so the plasmon can be many eV wide, and another zero could have counted. Its energy hasn't been tested against measurement."], "values": {"unscreened_plasma_energy_of_free_electrons_eV": 5.43, "lowest_plasmon_eV": 9.72, "interband_onset_eV": null, "reflectance_percent": {"450 nm": 55, "550 nm": 63, "633 nm": 62, "650 nm": 61}, "permittivity_at_633_nm": {"ε1": -7.3, "ε2": 20}, "dip_in_reflectance": {"wavelength_nm": 740, "reflectance_percent": 54}, "interband_ε2": {"0.5 eV": 71, "0.75 eV": 36, "1 eV": 25, "1.25 eV": 16, "1.5 eV": 12, "2 eV": 19, "3 eV": 9.4, "5 eV": 3.8}, "plasmonic_quality_−ε1/ε2_at_633_nm": 0.37, "colour_CIELAB": {"L*": 83, "a*": -1, "b*": 6, "C*": 6}, "sunlight_absorbed_by_an_opaque_piece_percent": 33, "daylight_through_a_10_nm_film_percent": 27, "absorption_of_a_small_sphere_in_water_um2_per_um3": {"400 to 700 nm": 21, "700 to 1350 nm": 6.1}, "mean_interband_ε2_from_800_to_2500_nm": 28}, "structure": {"cell": {"a": 7.052}, "sites": [["Ca", "4a", 0, 0, 0], ["Cu", "16e", 0.6239, 0.6239, 0.6239], ["Zn", "4c", 0.25, 0.25, 0.25]], "relaxed_in": "r²SCAN", "starting_structure": "a calculated one from the Alexandria database"}, "ground_state": {"method": "r²SCAN", "program": "dft", "energy_above_hull_meV_per_atom": 63, "magnetic_order": "none"}, "notes_on_the_results": {"notes": ["With the transitions between bands, the lowest plasmon lies at 9.72 eV, where the mean ε₁ rises through zero and ε₂, with the free electrons' part, is 1.4.", "Up to 8 eV, the mean ε₂ of the transitions between bands has local peaks of 20 at 1.9 eV, 9.0 at 4.0 eV and 4.7 at 6.2 eV. It is already over 1 at 0.3 eV, the lowest energy that is looked at, so no onset is given. A clear window, in which it stays under 1 just above the plasmon, is looked for only where the plasmon lies under 5 eV.", "Between 0.5 and 5 eV, a small sphere of it in water absorbs with its most prominent peak at 1.60 eV, where its cross-section for each volume is 12 μm² per μm³ and ε is −5.9 + 14i. By 5 eV that cross-section has risen further, to 132. The sphere's plasmon needs ε₁ near −3.5 and a small ε₂."]}, "run_times": {"this_property": ["r²SCAN single point with independent-particle optics (6 atoms, 9×9×9 k-mesh, 83 bands, k·p interpolation between the k-points): 22 s on 4 vCPUs (AMD EPYC)."]}}